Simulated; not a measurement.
{"formula": "SrSiN2", "space_group": "P2_1/c", "property": "point defect", "of": {"defect": "Si vacancy"}, "method": {"name": "HSE06 supercell at one k-point, with the atoms held where r²SCAN left them after a search in PBEsol, and corrected for its size", "program": "VASP 6.6.1, with our DFT code for the band gap and the permittivities, and pydefect 0.10.1 for the correction", "known_error": "This sort of defect wasn't checked systematically, but donors' levels deeper than 0.1 eV were 0.3 eV from measured ones on average, and anion vacancies' 0.5 eV."}, "notes": ["Charges from +2 to −4 were calculated, in a supercell of 64 atoms whose images lie 9.6 Å apart. There, at one mean-value k-point, away from Γ, VASP relaxed 62 defect structures with PBEsol, and then, with r²SCAN, the best at each charge that the defect held. A relaxation stops, often at its first step in the second functional, once it is predicted to gain under 4 meV more in the first or 8 meV in the second, and that gain is counted. One that runs out of steps may have up to 50 meV left. The size correction (after Kumagai and Oba) uses a static permittivity of 13.7 to 16.0 by axis.", "At a charge of −2 or above, the vacancy's holes can bond the anions around it in many ways. So further starting structures brought those anions together, or moved one towards the empty site. The most promising new structures, if any, were also relaxed in r²SCAN, and count where it finds them clearly lower. A still lower one isn't ruled out.", "Only the nearest neighbours are listed, so longer bonds may be left out.", "The remaining notes are on the crystal's structure and ground state.", "The gap in r²SCAN is typically 20 to 30% too narrow, by our tests."], "caution": "Some of these results are doubtful; see the notes after them.", "structure": {"cell": {"a": 5.995, "b": 7.273, "c": 5.509, "beta": 113.49}, "sites": [["Sr", "4e", 0.1617, 0.0707, 0.3241], ["Si", "4e", 0.3926, 0.6413, 0.4343], ["N", "4e", 0.2819, 0.7274, 0.1188], ["N", "4e", 0.2932, 0.0899, 0.9162]], "relaxed_in": "r²SCAN", "starting_structure": "a measured one from the Crystallography Open Database"}, "values": {"host_band_gap_eV": 4.08, "stable_charges": null, "transition_levels": [{"charges": "+2/+1", "above_valence_band_eV": 1.44, "below_conduction_band_eV": 2.63}, {"charges": "+1/-1", "above_valence_band_eV": null, "below_conduction_band_eV": null}, {"charges": "-1/-3", "above_valence_band_eV": null, "below_conduction_band_eV": null}, {"charges": "-3/-4", "above_valence_band_eV": 2.05, "below_conduction_band_eV": 2.02}]}, "ground_state": {"method": "r²SCAN", "program": "our DFT code", "energy_above_hull_meV_per_atom": 0, "magnetic_order": "none"}, "notes_on_the_results": {"notes": ["VASP then ran HSE06 on seven of the defect's structures and on the perfect cell, with the atoms held. Those are the states that were stable in r²SCAN or might become so, and the hybrid hasn't tested any other charge. The valence-band top is the perfect cell's highest level, moved by r²SCAN's step from its k-point to the true top, and the gap of 4.1 eV is HSE06's by our DFT code.", "The study in r²SCAN has these doubts. The closed shell at a charge of 0 came out unstable beside a stable open one, from whose structure it wasn't started. So a lower form or spin of it may have been missed, and its energy and levels aren't settled. That charge may be the lowest in mid-gap, so the energy there isn't settled. The hybrid ran only on its structures, so a level beside a charge of 0 isn't settled here either.", "At a charge of −2 its lowest structure was run only without spin, between two states that have spin. So a lower state there may have been missed, and the level that skips it isn't settled.", "A hybrid can put a charge's structures and spins in another order than r²SCAN does, and tends to favour bonds between anions. So any other one that r²SCAN had relaxed was to be repeated too, if by r²SCAN's differences of energy it would come within 0.2 eV of being stable in HSE06, or within 0.8 eV where it has more such bonds than r²SCAN's choice. That added one run, at a charge of −2. For the charge of −2, a state with one more such bond and no unpaired electron lies 0.23 eV below the first one that HSE06 ran, and takes its place. r²SCAN had put it 0.09 eV above its own choice.", "As the Fermi level rises through the gap, the defect's charge seems to go from +2 to +1, then −1, then −3, then −4. (+2/+1) lies 1.44 eV above the valence-band top and 2.63 eV below the conduction-band bottom. (+1/−1) isn't settled, and came out 1.75 eV above the valence-band top and 2.33 eV below the conduction-band bottom. It takes more than one electron at once (negative U), and there the charge 0 lies 0.29 eV higher. (−1/−3) isn't settled, and came out 1.99 eV above the valence-band top and 2.08 eV below the conduction-band bottom. It takes more than one electron at once (negative U), and there the charge −2 lies 0.26 eV higher. (−3/−4) lies 2.05 eV above the valence-band top and 2.02 eV below the conduction-band bottom.", "Counting from the valence-band top, the study from r²SCAN's energies, in the same gap, has (+2/+1) at 1.44 eV; (+1/−1) at 1.73 eV; (−1/−3) at 1.91 eV; (−3/−4) at 2.21 eV. Not all of that study's levels are settled.", "At a charge of −4, one Sr atom nearby moves 1.4 Å towards the site, and then has 4 N at 2.32 to 2.77 Å. At a charge of −3, with one unpaired electron and 65% of the atoms' spin on one N, one Sr atom nearby moves 1.4 Å towards the site, and then has 5 N at 2.33 to 2.83 Å. At a charge of −1, with one unpaired electron and 84% of the atoms' spin on two N, one N atom nearby moves 1.0 Å, and then has 1 N at 1.38 Å, while 3 other N atoms move 0.5 to 0.9 Å. At a charge of +1, with one unpaired electron and 63% of the atoms' spin on one N, one N atom nearby moves 2.6 Å, into the empty site, and then has 1 N at 1.42 Å, while one other N atom moves 1.4 Å, and 3 atoms have between them formed 2 N–N bonds of 1.41 Å. At a charge of +2, one N atom nearby moves 2.5 Å, into the empty site, and then has 1 N at 1.33 Å, while one other N atom moves 1.4 Å, and 3 atoms have between them formed 2 N–N bonds of 1.33 Å.", "At a charge of +2, HSE06 leaves a force of 0.9 eV/Å, net of any in the perfect cell, on an atom, so that state might gain up to some tenths of an eV by relaxing.", "HSE06 often makes so wide a gap too narrow, by a few tenths of an eV or, in the widest, by over 2 eV, so levels may lie further from one edge or both than is given, and one just inside the true gap may be missed."]}, "run_times": {"this_property": ["Our DFT code, r²SCAN single point (16 atoms, 48 k-points): 7 s on 4 vCPUs (AMD EPYC).", "Our DFT code, HSE06 single point with band energies (16 atoms, 24 k-points, bands at 3 k-points): 47 s on 16 vCPUs (AMD EPYC).", "Our DFT code, r²SCAN single point with band energies (16 atoms, 90 k-points, bands at 4 k-points): 13 s on 4 vCPUs (AMD EPYC).", "Our DFT code, r²SCAN DFPT Γ-point phonons, permittivity and Born charges with their ground state (16 atoms, 48 k-points, further k-points of its own for the field's response): 28 s on 16 vCPUs (AMD EPYC).", "pydefect, finite-size charge corrections, 62 runs: 2 to 4 s each on 4 vCPUs, summing to 2.6 min.", "Its runs, timed or not, include those on the perfect crystal, and the semilocal search for the defect's structures."]}}